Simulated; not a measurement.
{"formula": "MnFe3Ni6", "space_group": "P2_1/m", "property": "orbital make-up of the electronic states", "method": {"name": "r²SCAN, with Löwdin's projections of the states", "program": "our DFT code", "known_error": "In our tests on 61 crystals, our DFT code and VASP agreed within 0.05 eV on a centre and 1 point on a share nine times in ten, but another choice of orbitals often changes a share by 10 to 60% of itself, and typically moves a centre by 0.1 eV, or by 0.3 for an early metal's d and 0.7 for a metal's p."}, "notes": ["Our DFT code projects the states on free atoms' orbitals, made orthogonal by Löwdin's method, and our own script averages over energy, so counts and shares are approximate.", "A shell's centre is the mean energy of the middle 80% of its filled states, over all its element's atoms, and its marks are the means around their 10% and 90% points. Its count includes its share of the bonds, so a formally empty shell has one too.", "Energies are from the Fermi level, and states are counted down to −12 eV. A shell may have gaps between its marks, so its centre is a mean and needn't be a level. Weight in a distant band can pull a mark far out, and the centre too.", "Densities of states are of both spins, and are converged to about 5%, except beside narrow peaks and in dips. Those at the Fermi level are averaged over about 0.1 eV, so beside a steep edge they take in its tail.", "The rest of the states lies in shells that aren't named, such as most elements' outer s, or in no orbital, as between the atoms. Most metals' empty p shells aren't projected on, so their neighbours' counts and shares take in part of that weight.", "The remaining notes are on the crystal's structure and ground state.", "r²SCAN puts the magnetic metals Cr, Fe and Co too low in energy beside many of their compounds, so one that has been made can seem unstable, most of all where that element is among its competing phases.", "r²SCAN can give a metal moments that are too large, or that the real one lacks, and can choose the wrong order."], "values": {"filled_shells": {"Mn 3d": {"electrons_per_atom": 5.7, "centre_eV": -2.61, "lower_mark_eV": -4.7, "upper_mark_eV": -0.9}, "Fe 3d": {"electrons_per_atom": 6.7, "centre_eV": -3.17, "lower_mark_eV": -5.1, "upper_mark_eV": -1.0}, "Ni 3d": {"electrons_per_atom": 8.8, "centre_eV": -2.33, "lower_mark_eV": -4.2, "upper_mark_eV": -1.0}}, "states_at_the_fermi_level_per_eV_per_atom": 0.53, "mean_states_per_eV_per_atom_in_ranges_from_the_fermi_level": {"−1.5 to 0 eV": 1.43, "−0.3 to 0 eV": 0.57, "0 to 0.3 eV": 0.54, "0 to 1.5 eV": 0.73}, "shares_at_the_fermi_level_percent": {"Ni 3d": 47, "Fe 3d": 31, "Mn 3d": 4, "the rest": 18}, "states_at_the_fermi_level_per_eV_per_atom_of_its_element": {"Mn 3d": 0.23, "Fe 3d": 0.55, "Ni 3d": 0.42}}, "structure": {"cell": {"a": 7.859, "b": 3.584, "c": 7.97, "beta": 90.73}, "sites": [["Mn", "2e", 0.055, 0.25, 0.3893], ["Fe", "2e", 0.25, 0.25, 0.0045], ["Fe", "2e", 0.4446, 0.25, 0.5989], ["Fe", "2e", 0.6523, 0.25, 0.2046], ["Ni", "2e", 0.1476, 0.25, 0.7029], ["Ni", "2e", 0.3548, 0.25, 0.2963], ["Ni", "2e", 0.5492, 0.25, 0.9008], ["Ni", "2e", 0.7488, 0.25, 0.5052], ["Ni", "2e", 0.8457, 0.25, 0.8046], ["Ni", "2e", 0.9491, 0.25, 0.0955]], "relaxed_in": "r²SCAN", "starting_structure": "a calculated one from the Alexandria database"}, "ground_state": {"method": "r²SCAN", "program": "our DFT code", "energy_above_hull_meV_per_atom": 25, "magnetic_order": "ferromagnetic"}, "notes_on_the_results": {"notes": ["Within 1.5 eV of the Fermi level the density of states, per eV and atom and averaged over about 0.1 eV, is highest (2.96) at −1.35 eV. Within 1.5 eV of the Fermi level it is lowest (0.53) at +0.05 eV."]}, "run_times": {"this_property": ["Our DFT code, r²SCAN single point with density of states (20 atoms, 250 k-points, 1,458-point k-mesh for the density of states, spin-polarised): 11 min on 16 vCPUs (Intel Xeon)."]}}